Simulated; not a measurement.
{"material": "Ni₂P on 6H-SiC(0001)", "family": "contacts to silicon carbide", "design": {"semiconductor": "6H-SiC", "face": "(0001)", "contact": "Ni2P"}, "name": "Ni₂P on 6H-SiC(0001)", "semiconductor": "6H-SiC", "semiconductor_face": "(0001)", "contact": "Ni2P", "contact_structure": "relaxed from COD 1537576", "contact_space_group": "P-62m", "spin": "none, so any magnetic order is left out", "terminating_element": null, "segregated_element": null, "method": "Periodic cells of alternating semiconductor and contact, each with two interfaces and its own orientation of the contact, which takes the strain. The learned potential PET-MAD chose each cell's endings and arrangement. Our DFT code then relaxed all but the semiconductor's middle in r²SCAN (PAW, 480 eV). A barrier joins r²SCAN's Fermi level to the bulk's HSE06 band edges through the electrostatic potential in that middle, with spin–orbit coupling in the valence edge. It is the named face's, and the interface energy is the mean of that face's and the opposite one's. The interface energy is against the bulk semiconductor and the strained contact, whose strain energy is the learned potential's, at the chemical potentials given, which are in the middle of any range that is left free, and against the pure element for any added atoms. That with no reservoir has each cell at the potentials that favour it least, of those that the two crystals allow. A relaxation has settled once its forces are under 0.12 eV/Å and the next step promises under 0.03 eV, or once they are under 0.35 eV/Å and two steps have gained under 0.03 eV.", "check_against_measurements": {"summary": "This method failed its comparison with measurements on such contacts. Against 8 published barriers of cleanly laid or reacted contacts on bare 6H-SiC, it was 0.39 eV off (root mean square), and 0.18 eV too high on average. Seven more, on oxygen-covered 3C-SiC, were 0.71 eV too low. Over all 15, the difference between two contacts was 0.51 eV off, which is worse than the 0.41 eV of predicting none, and had the right sign in only 12 of 23 pairs that differ by 0.2 eV or more. Most compounds, and interface energies, are unchecked. The calculated gaps are 0.11 to 0.14 eV under the measured ones in Hara's thesis (Kyoto University). So these values are this method's, and aren't known to be a real contact's.", "properties": {}}, "notes": ["on this polar face the barrier is rough, as the potential's slope in the semiconductor's middle is followed in a straight line to the face", "every interface is clean and at 0 K; the search lets the outer 3 to 4 Å of each crystal mix, which for a reactive metal can take up most or all of the contact, as that may be only 11 Å thick", "the search is short and can miss the lowest arrangement, and the barriers have no image lowering or band bending", "the k-mesh is shifted to leave out the zone's centre, so states at a band's very edge aren't sampled; a negative barrier means that the Fermi level lies in the band, and its size is rough", "VASP supplied the band edges' small steps from the k-mesh to the true extrema, and the spin–orbit shift", "the search could add or remove outer atoms, so the element that meets the contact needn't be the one that usually ends this face"], "electron_barrier_eV": 1.36, "hole_barrier_eV": 1.55, "hse06_band_gap_eV": 2.91, "interface_energy_J_per_m2": 1.4, "interface_energy_with_no_reservoir_J_per_m2": 1.8, "values_are": "means over the cells", "cells_without_a_result": 0, "barrier_standard_error_eV": 0.19, "barrier_standard_error_is": "from the 0.27 eV by which such a contact's cells usually scatter", "chemical_potentials_against_the_elements_eV": {"Si": -0.36, "C": -0.36, "Ni": -0.37, "P": -0.74}, "cells": [{"contact_face": "(0001)", "contact_strains_percent": [5.9, 5.9], "area_angstrom2": 32.8, "formula": "C36Ni26P13Si40", "electron_barrier_eV": 1.53, "hole_barrier_eV": 1.38, "interface_energy_J_per_m2": 1.28, "rough_electron_barrier_at_the_opposite_face_eV": 0.98, "k_mesh": [6, 6, 1], "largest_force_eV_per_angstrom": 0.094, "relaxation_settled": true, "thickest_mixed_layer_angstrom": 0.0, "contact_atoms": 39, "contact_atoms_over_3.6_angstrom_from_the_semiconductors": 26, "structure_from_the_learned_potential": {"lattice_angstrom": [[6.153, 0.0, 0.0], [-3.077, 5.329, 0.0], [-2.215, -0.241, 38.342]], "species": ["P", "P", "Ni", "Ni", "Ni", "Ni", "Ni", "Ni", "P", "P", "Ni", "Ni", "Si", "Si", "Si", "Si", "C", "C", "C", "C", "Si", "Si", "Si", "Si", "C", "C", "C", "C", "Si", "Si", "Si", "Si", "C", "C", "C", "C", "Si", "Si", "Si", "Si", "C", "C", "C", "C", "Si", "Si", "Si", "Si", "C", "C", "C", "C", "Si", "Si", "Si", "Si", "C", "C", "C", "C", "Si", "Si", "Si", "Si", "C", "C", "C", "C", "Si", "Si", "Si", "Si", "C", "C", "C", "C", "Si", "Si", "Si", "Si", "C", "C", "C", "C", "Si", "Si", "Si", "Si", "P", "Ni", "Ni", "Ni", "P", "P", "Ni", "Ni", "Ni", "Ni", "Ni", "Ni", "P", "P", "Ni", "P", "Ni", "Ni", "P", "Ni", "Ni", "P", "Ni", "Ni", "P", "Ni", "Ni"], "cartesian_positions_angstrom": [[2.227, 2.058, -16.696], [-0.85, 3.845, -15.165], [3.362, 4.062, -16.728], [3.451, 0.029, -16.689], [-0.152, 2.045, -16.72], [3.959, 2.076, -15.177], [-1.741, 5.851, -15.278], [1.363, 3.557, -15.185], [5.295, 0.291, -15.131], [2.393, 2.354, -13.599], [0.051, 1.978, -13.619], [3.232, 0.121, -13.629], [-0.479, 3.688, -12.279], [1.424, 0.669, -12.308], [4.979, 0.541, -12.294], [3.242, 3.824, -12.113], [-0.026, 3.58, -10.408], [1.543, 0.88, -10.417], [4.657, 0.867, -10.427], [3.071, 3.542, -10.291], [0.009, 1.79, -9.789], [3.103, 1.746, -9.802], [1.522, 4.437, -9.743], [-1.54, 4.447, -9.697], [0.005, 1.781, -7.896], [3.087, 1.759, -7.902], [1.526, 4.439, -7.863], [-1.54, 4.449, -7.838], [6.143, 0.007, -7.233], [1.548, 2.656, -7.248], [-1.539, 2.658, -7.241], [3.077, 0.003, -7.218], [-0.003, 0.002, -5.343], [4.618, 2.665, -5.35], [3.079, 0.002, -5.334], [1.545, 2.658, -5.354], [1.54, 4.435, -4.717], [3.084, 1.778, -4.716], [-1.538, 4.441, -4.718], [0.003, 1.779, -4.718], [1.538, 4.441, -2.831], [3.077, 1.776, -2.831], [-1.538, 4.441, -2.831], [0.0, 1.776, -2.831], [0.0, 3.553, -2.204], [1.538, 0.888, -2.204], [3.077, 3.553, -2.204], [4.615, 0.888, -2.204], [0.0, 3.553, -0.317], [1.538, 0.888, -0.317], [3.077, 3.553, -0.317], [4.615, 0.888, -0.317], [0.0, 0.0, 0.314], [4.615, 2.664, 0.314], [3.077, 0.0, 0.314], [1.538, 2.664, 0.314], [0.0, 0.0, 2.206], [4.615, 2.664, 2.206], [3.077, 0.0, 2.206], [1.538, 2.664, 2.206], [0.0, 3.553, 2.831], [1.538, 0.888, 2.831], [3.077, 3.553, 2.831], [4.615, 0.888, 2.831], [0.001, 3.555, 4.721], [1.54, 0.896, 4.723], [3.073, 3.557, 4.724], [4.618, 0.887, 4.719], [1.534, 4.443, 5.353], [3.084, 1.778, 5.349], [-1.538, 4.446, 5.344], [-0.002, 1.78, 5.352], [1.533, 4.433, 7.242], [-1.543, 4.454, 7.232], [3.086, 1.773, 7.24], [0.004, 1.776, 7.248], [-0.001, 5.327, 7.87], [1.552, 2.656, 7.873], [3.062, 5.323, 7.872], [-1.535, 2.683, 7.863], [0.0, 5.33, 9.762], [-1.52, 2.723, 9.767], [1.576, 2.619, 9.776], [3.015, 5.323, 9.775], [-0.002, 1.78, 10.328], [-1.565, 4.504, 10.434], [3.143, 1.768, 10.437], [1.498, 4.39, 10.435], [-0.01, 1.778, 12.58], [-1.666, 5.211, 12.659], [3.797, 1.507, 12.67], [0.928, 3.955, 12.657], [3.069, 3.559, 12.764], [-0.006, 5.326, 14.112], [5.439, 0.138, 14.126], [-1.06, 3.213, 14.124], [1.753, 1.974, 14.115], [0.947, 3.906, 15.643], [-1.702, 5.22, 15.64], [3.821, 1.535, 15.626], [-0.004, 1.78, 15.573], [3.075, 3.557, 16.17], [-0.999, 3.228, 17.114], [-0.004, 5.333, 17.221], [1.756, 1.911, 17.122], [2.311, 5.53, 17.095], [-0.007, 1.772, 18.577], [1.051, 3.883, 18.666], [-1.806, 5.147, 18.662], [3.073, 3.555, 19.915], [3.826, 1.628, 18.679], [-0.898, 3.248, 20.116], [0.006, 5.337, 20.224], [1.703, 1.829, 20.106], [2.277, 5.606, 20.163]]}, "structure_relaxed_in_r2scan": {"lattice_angstrom": [[6.153, 0.0, 0.0], [-3.077, 5.329, 0.0], [-2.21, -0.243, 38.272]], "species": ["P", "P", "Ni", "Ni", "Ni", "Ni", "Ni", "Ni", "P", "P", "Ni", "Ni", "Si", "Si", "Si", "Si", "C", "C", "C", "C", "Si", "Si", "Si", "Si", "C", "C", "C", "C", "Si", "Si", "Si", "Si", "C", "C", "C", "C", "Si", "Si", "Si", "Si", "C", "C", "C", "C", "Si", "Si", "Si", "Si", "C", "C", "C", "C", "Si", "Si", "Si", "Si", "C", "C", "C", "C", "Si", "Si", "Si", "Si", "C", "C", "C", "C", "Si", "Si", "Si", "Si", "C", "C", "C", "C", "Si", "Si", "Si", "Si", "C", "C", "C", "C", "Si", "Si", "Si", "Si", "P", "Ni", "Ni", "Ni", "P", "P", "Ni", "Ni", "Ni", "Ni", "Ni", "Ni", "P", "P", "Ni", "P", "Ni", "Ni", "P", "Ni", "Ni", "P", "Ni", "Ni", "P", "Ni", "Ni"], "cartesian_positions_angstrom": [[2.217, 2.029, -16.64], [-0.856, 3.813, -15.176], [3.373, 4.032, -16.769], [3.425, 0.009, -16.688], [-0.16, 2.034, -16.698], [3.974, 2.049, -15.212], [-1.779, 5.792, -15.274], [1.336, 3.555, -15.224], [5.275, 0.264, -15.113], [2.403, 2.367, -13.616], [0.065, 1.985, -13.616], [3.234, 0.138, -13.626], [-0.464, 3.698, -12.277], [1.444, 0.699, -12.303], [4.986, 0.543, -12.294], [3.242, 3.833, -12.121], [-0.033, 3.582, -10.402], [1.549, 0.894, -10.408], [4.659, 0.869, -10.427], [3.074, 3.549, -10.292], [0.006, 1.794, -9.788], [3.106, 1.758, -9.799], [1.521, 4.439, -9.752], [-1.541, 4.455, -9.7], [0.006, 1.784, -7.89], [3.088, 1.765, -7.891], [1.527, 4.443, -7.865], [-1.538, 4.454, -7.839], [6.145, 0.008, -7.237], [1.546, 2.662, -7.249], [-1.536, 2.664, -7.242], [3.08, 0.006, -7.222], [-0.002, 0.004, -5.346], [4.616, 2.664, -5.348], [3.078, 0.003, -5.336], [1.542, 2.664, -5.352], [1.539, 4.441, -4.717], [3.078, 1.778, -4.716], [-1.539, 4.443, -4.719], [0.002, 1.778, -4.718], [1.538, 4.441, -2.831], [3.077, 1.776, -2.831], [-1.538, 4.441, -2.831], [0.0, 1.776, -2.831], [0.0, 3.553, -2.204], [1.538, 0.888, -2.204], [3.077, 3.553, -2.204], [4.615, 0.888, -2.204], [0.0, 3.553, -0.317], [1.538, 0.888, -0.317], [3.077, 3.553, -0.317], [4.615, 0.888, -0.317], [0.0, 0.0, 0.314], [4.615, 2.664, 0.314], [3.077, 0.0, 0.314], [1.538, 2.664, 0.314], [0.0, 0.0, 2.206], [4.615, 2.664, 2.206], [3.077, 0.0, 2.206], [1.538, 2.664, 2.206], [0.0, 3.553, 2.831], [1.538, 0.888, 2.831], [3.077, 3.553, 2.831], [4.615, 0.888, 2.831], [-0.004, 3.553, 4.718], [1.54, 0.893, 4.718], [3.077, 3.553, 4.715], [4.617, 0.886, 4.718], [1.537, 4.436, 5.348], [3.082, 1.778, 5.349], [-1.542, 4.446, 5.348], [0.0, 1.777, 5.353], [1.532, 4.428, 7.233], [-1.547, 4.455, 7.233], [3.092, 1.779, 7.233], [0.0, 1.778, 7.244], [-0.0, 5.33, 7.867], [1.555, 2.65, 7.875], [3.055, 5.325, 7.875], [-1.533, 2.688, 7.875], [-0.0, 5.33, 9.755], [-1.518, 2.719, 9.772], [1.574, 2.622, 9.773], [3.02, 5.322, 9.772], [-0.0, 1.778, 10.334], [-1.562, 4.505, 10.441], [3.143, 1.766, 10.441], [1.494, 4.391, 10.442], [-0.004, 1.779, 12.593], [-1.683, 5.203, 12.679], [3.807, 1.52, 12.68], [0.944, 3.941, 12.683], [3.072, 3.555, 12.706], [-0.005, 5.335, 14.071], [5.442, 0.152, 14.168], [-1.063, 3.21, 14.169], [1.759, 1.976, 14.161], [0.925, 3.942, 15.662], [-1.667, 5.228, 15.669], [3.807, 1.501, 15.669], [-0.003, 1.781, 15.575], [3.075, 3.558, 16.037], [-1.011, 3.212, 17.106], [-0.003, 5.331, 17.218], [1.741, 1.938, 17.118], [2.337, 5.517, 17.106], [-0.007, 1.776, 18.549], [1.02, 3.889, 18.64], [-1.775, 5.152, 18.629], [3.062, 3.554, 19.853], [3.818, 1.614, 18.632], [-0.917, 3.214, 20.086], [0.004, 5.331, 20.198], [1.698, 1.819, 20.064], [2.29, 5.628, 20.098]]}}, {"contact_face": "(10-10)", "contact_strains_percent": [6.0, 5.9], "area_angstrom2": 65.6, "formula": "C72Ni51P24Si79", "electron_barrier_eV": 1.2, "hole_barrier_eV": 1.71, "interface_energy_J_per_m2": 1.52, "rough_electron_barrier_at_the_opposite_face_eV": 1.43, "k_mesh": [4, 4, 1], "largest_force_eV_per_angstrom": 0.041, "relaxation_settled": true, "thickest_mixed_layer_angstrom": 0.0, "contact_atoms": 75, "contact_atoms_over_3.6_angstrom_from_the_semiconductors": 48, "structure_from_the_learned_potential": {"lattice_angstrom": [[6.153, 0.0, 0.0], [0.0, 10.658, 0.0], [1.034, -2.532, 37.714]], "species": ["Ni", "Ni", "Ni", "Ni", "Ni", "P", "Ni", "P", "P", "Ni", "Ni", "P", "P", "P", "Ni", "Ni", "Ni", "Ni", "Ni", "Ni", "Ni", "Si", "Si", "Si", "Si", "Si", "Si", "Si", "C", "C", "C", "C", "C", "C", "C", "C", "Si", "Si", "Si", "Si", "Si", "Si", "Si", "Si", "C", "C", "C", "C", "C", "C", "C", "C", "Si", "Si", "Si", "Si", "Si", "Si", "Si", "Si", "C", "C", "C", "C", "C", "C", "C", "C", "Si", "Si", "Si", "Si", "Si", "Si", "Si", "Si", "C", "C", "C", "C", "C", "C", "C", "C", "Si", "Si", "Si", "Si", "Si", "Si", "Si", "Si", "C", "C", "C", "C", "C", "C", "C", "C", "Si", "Si", "Si", "Si", "Si", "Si", "Si", "Si", "C", "C", "C", "C", "C", "C", "C", "C", "Si", "Si", "Si", "Si", "Si", "Si", "Si", "Si", "C", "C", "C", "C", "C", "C", "C", "C", "Si", "Si", "Si", "Si", "Si", "Si", "Si", "Si", "C", "C", "C", "C", "C", "C", "C", "C", "Si", "Si", "Si", "Si", "Si", "Si", "Si", "Si", "C", "C", "C", "C", "C", "C", "C", "C", "Si", "Si", "Si", "Si", "Si", "Si", "Si", "Si", "Ni", "P", "P", "Ni", "Ni", "P", "Ni", "Ni", "Ni", "Ni", "Ni", "Ni", "P", "P", "P", "Ni", "Ni", "Ni", "Ni", "Ni", "Ni", "P", "P", "P", "Ni", "Ni", "Ni", "Ni", "Ni", "Ni", "P", "P", "P", "Ni", "Ni", "Ni", "Ni", "Ni", "Ni", "P", "P", "P", "Ni", "Ni", "Ni", "Ni", "Ni", "Ni", "P", "P", "P", "Ni", "Ni", "Ni"], "cartesian_positions_angstrom": [[4.617, 7.767, -15.996], [4.671, 4.309, -15.924], [2.359, 6.095, -15.931], [4.765, 0.741, -15.888], [2.517, 9.556, -15.78], [0.802, 7.841, -15.81], [2.477, 2.605, -15.752], [0.86, 4.316, -15.723], [1.026, 0.686, -15.565], [6.086, 6.074, -14.604], [6.067, 9.509, -14.576], [3.786, 6.105, -14.315], [4.09, 2.311, -14.264], [4.004, 10.116, -14.12], [1.936, 7.628, -13.767], [6.07, 1.373, -13.722], [1.939, 4.656, -13.685], [4.524, 7.977, -13.482], [1.854, 10.231, -13.471], [4.566, 4.279, -13.426], [3.859, 0.992, -12.456], [0.268, 8.699, -12.404], [0.3, 3.426, -12.38], [1.225, 6.182, -12.211], [5.028, 6.173, -12.185], [3.017, 8.872, -12.186], [2.976, 3.287, -12.167], [1.574, 1.226, -12.121], [4.546, 0.898, -10.466], [0.037, 8.878, -10.472], [0.041, 3.547, -10.441], [1.557, 6.202, -10.352], [4.63, 6.216, -10.352], [3.075, 8.871, -10.351], [3.086, 3.55, -10.316], [1.49, 0.91, -10.295], [4.632, 9.812, -9.848], [6.07, 1.768, -9.799], [4.644, 4.423, -9.78], [1.529, 9.785, -9.757], [3.089, 7.087, -9.752], [0.019, 7.118, -9.74], [1.547, 4.424, -9.732], [3.078, 1.755, -9.721], [4.626, 9.767, -7.917], [4.628, 4.438, -7.881], [6.124, 1.782, -7.882], [1.537, 9.765, -7.874], [3.082, 7.102, -7.87], [0.007, 7.114, -7.864], [1.535, 4.438, -7.855], [3.067, 1.776, -7.841], [6.146, 0.005, -7.251], [3.085, 10.653, -7.248], [4.619, 8.004, -7.246], [1.52, 2.654, -7.236], [3.084, 5.322, -7.238], [0.001, 5.33, -7.231], [4.606, 2.664, -7.228], [1.545, 7.995, -7.231], [-0.002, -0.0, -5.351], [3.079, -0.006, -5.35], [1.53, 2.662, -5.341], [-0.002, 5.332, -5.341], [4.611, 2.667, -5.337], [3.078, 5.327, -5.345], [1.54, 7.993, -5.342], [4.616, 7.997, -5.35], [4.616, 9.771, -4.72], [1.539, 9.771, -4.722], [6.149, 1.775, -4.718], [4.615, 4.44, -4.716], [3.074, 1.774, -4.722], [1.537, 4.439, -4.72], [6.153, 7.107, -4.719], [3.08, 7.105, -4.72], [4.615, 9.77, -2.831], [1.538, 9.77, -2.831], [6.153, 1.776, -2.831], [4.615, 4.441, -2.831], [3.077, 1.776, -2.831], [1.538, 4.441, -2.831], [6.153, 7.105, -2.831], [3.077, 7.105, -2.831], [3.077, 8.882, -2.204], [6.153, 8.882, -2.204], [4.615, 0.888, -2.204], [3.077, 3.553, -2.204], [1.538, 0.888, -2.204], [6.153, 3.553, -2.204], [4.615, 6.217, -2.204], [1.538, 6.217, -2.204], [3.077, 8.882, -0.317], [6.153, 8.882, -0.317], [4.615, 0.888, -0.317], [3.077, 3.553, -0.317], [1.538, 0.888, -0.317], [6.153, 3.553, -0.317], [4.615, 6.217, -0.317], [1.538, 6.217, -0.317], [0.0, 0.0, 0.314], [3.077, 0.0, 0.314], [1.538, 2.664, 0.314], [0.0, 5.329, 0.314], [4.615, 2.664, 0.314], [3.077, 5.329, 0.314], [1.538, 7.993, 0.314], [4.615, 7.993, 0.314], [0.0, 0.0, 2.206], [3.077, 0.0, 2.206], [1.538, 2.664, 2.206], [0.0, 5.329, 2.206], [4.615, 2.664, 2.206], [3.077, 5.329, 2.206], [1.538, 7.993, 2.206], [4.615, 7.993, 2.206], [3.077, 8.882, 2.831], [6.153, 8.882, 2.831], [4.615, 0.888, 2.831], [3.077, 3.553, 2.831], [1.538, 0.888, 2.831], [6.153, 3.553, 2.831], [4.615, 6.217, 2.831], [1.538, 6.217, 2.831], [3.077, 8.887, 4.726], [6.152, 8.887, 4.724], [4.614, 0.889, 4.727], [3.076, 3.552, 4.718], [1.539, 0.89, 4.722], [6.155, 3.549, 4.721], [4.615, 6.217, 4.712], [1.537, 6.219, 4.72], [4.616, 9.773, 5.36], [1.536, 9.776, 5.354], [6.155, 1.772, 5.354], [4.616, 4.439, 5.336], [3.075, 1.778, 5.351], [1.538, 4.44, 5.346], [6.148, 7.108, 5.341], [3.08, 7.107, 5.341], [4.62, 4.438, 7.215], [6.142, 7.11, 7.225], [3.087, 7.106, 7.225], [1.538, 4.446, 7.236], [3.073, 1.782, 7.247], [0.001, 1.765, 7.252], [1.537, 9.774, 7.254], [4.615, 9.774, 7.264], [1.538, 7.978, 7.833], [3.093, 5.329, 7.845], [6.142, 5.336, 7.852], [4.62, 2.673, 7.859], [1.53, 2.67, 7.87], [3.079, 0.009, 7.877], [4.614, 7.997, 7.885], [-0.003, 10.652, 7.906], [1.54, 7.96, 9.701], [3.106, 5.326, 9.729], [6.133, 5.345, 9.743], [4.625, 2.679, 9.745], [1.512, 2.685, 9.784], [4.606, 7.995, 9.809], [3.071, 0.014, 9.803], [-0.001, 10.631, 9.856], [1.545, 4.491, 10.311], [1.556, 9.706, 10.345], [3.066, 7.082, 10.398], [3.08, 1.832, 10.386], [0.008, 7.11, 10.427], [6.129, 1.778, 10.45], [4.608, 4.439, 10.478], [4.586, 9.767, 10.515], [3.588, 0.538, 12.389], [2.018, 9.04, 12.517], [1.47, 5.228, 12.47], [3.59, 3.123, 12.493], [2.799, 6.965, 12.675], [1.858, 1.824, 12.748], [5.866, 1.737, 12.721], [0.392, 7.308, 12.698], [5.297, 5.069, 12.709], [4.291, 8.907, 12.735], [1.214, 10.665, 13.798], [1.075, 3.582, 13.858], [4.696, 6.94, 13.766], [5.137, 10.598, 13.874], [5.034, 3.386, 14.058], [3.025, 5.072, 14.311], [2.996, 1.725, 14.676], [2.117, 8.546, 14.722], [5.692, 8.666, 14.935], [5.904, 5.423, 15.169], [6.136, 1.742, 15.314], [1.751, 6.568, 15.416], [2.107, 10.562, 15.764], [2.049, 3.452, 15.785], [4.246, 3.517, 16.029], [3.955, 7.01, 15.861], [4.345, 10.63, 15.956], [0.421, 3.58, 17.225], [0.41, 7.083, 17.09], [0.517, 10.649, 17.274], [4.93, 5.354, 17.182], [5.016, 8.826, 17.091], [5.062, 1.729, 17.26], [2.55, 5.301, 17.232], [2.673, 8.946, 17.297], [2.712, 1.693, 17.274], [4.212, 3.534, 18.453], [4.191, 7.138, 18.401], [4.285, 10.616, 18.507], [2.008, 3.54, 18.701], [1.966, 7.159, 18.656], [2.041, 10.588, 18.828], [5.962, 5.342, 19.153], [6.102, 8.841, 19.116], [6.081, 1.727, 19.232], [2.868, 5.368, 19.891], [2.995, 8.854, 20.022], [2.816, 1.753, 19.915], [5.077, 3.508, 20.383], [5.086, 7.09, 20.39], [5.149, 10.622, 20.476], [1.127, 3.556, 20.631], [1.166, 7.127, 20.664], [1.215, 10.581, 20.853]]}, "structure_relaxed_in_r2scan": {"lattice_angstrom": [[6.153, 0.0, 0.0], [0.0, 10.658, 0.0], [1.017, -2.552, 37.676]], "species": ["Ni", "Ni", "Ni", "Ni", "Ni", "P", "Ni", "P", "P", "Ni", "Ni", "P", "P", "P", "Ni", "Ni", "Ni", "Ni", "Ni", "Ni", "Ni", "Si", "Si", "Si", "Si", "Si", "Si", "Si", "C", "C", "C", "C", "C", "C", "C", "C", "Si", "Si", "Si", "Si", "Si", "Si", "Si", "Si", "C", "C", "C", "C", "C", "C", "C", "C", "Si", "Si", "Si", "Si", "Si", "Si", "Si", "Si", "C", "C", "C", "C", "C", "C", "C", "C", "Si", "Si", "Si", "Si", "Si", "Si", "Si", "Si", "C", "C", "C", "C", "C", "C", "C", "C", "Si", "Si", "Si", "Si", "Si", "Si", "Si", "Si", "C", "C", "C", "C", "C", "C", "C", "C", "Si", "Si", "Si", "Si", "Si", "Si", "Si", "Si", "C", "C", "C", "C", "C", "C", "C", "C", "Si", "Si", "Si", "Si", "Si", "Si", "Si", "Si", "C", "C", "C", "C", "C", "C", "C", "C", "Si", "Si", "Si", "Si", "Si", "Si", "Si", "Si", "C", "C", "C", "C", "C", "C", "C", "C", "Si", "Si", "Si", "Si", "Si", "Si", "Si", "Si", "C", "C", "C", "C", "C", "C", "C", "C", "Si", "Si", "Si", "Si", "Si", "Si", "Si", "Si", "Ni", "P", "P", "Ni", "Ni", "P", "Ni", "Ni", "Ni", "Ni", "Ni", "Ni", "P", "P", "P", "Ni", "Ni", "Ni", "Ni", "Ni", "Ni", "P", "P", "P", "Ni", "Ni", "Ni", "Ni", "Ni", "Ni", "P", "P", "P", "Ni", "Ni", "Ni", "Ni", "Ni", "Ni", "P", "P", "P", "Ni", "Ni", "Ni", "Ni", "Ni", "Ni", "P", "P", "P", "Ni", "Ni", "Ni"], "cartesian_positions_angstrom": [[4.62, 7.839, -15.996], [4.692, 4.337, -15.925], [2.323, 6.142, -15.874], [4.815, 0.765, -15.922], [2.493, 9.625, -15.805], [0.79, 7.874, -15.813], [2.433, 2.618, -15.773], [0.836, 4.328, -15.712], [0.996, 0.72, -15.592], [6.096, 6.103, -14.606], [6.05, 9.518, -14.591], [3.827, 6.086, -14.346], [4.084, 2.312, -14.306], [3.989, 10.108, -14.14], [1.884, 7.64, -13.766], [6.039, 1.316, -13.724], [1.916, 4.646, -13.668], [4.531, 7.958, -13.482], [1.844, 10.226, -13.477], [4.605, 4.278, -13.43], [3.86, 1.02, -12.483], [0.258, 8.721, -12.387], [0.295, 3.392, -12.363], [1.229, 6.186, -12.204], [5.03, 6.177, -12.175], [3.003, 8.852, -12.2], [3.004, 3.289, -12.168], [1.571, 1.216, -12.122], [4.547, 0.892, -10.451], [0.038, 8.876, -10.472], [0.041, 3.53, -10.433], [1.556, 6.192, -10.349], [4.633, 6.206, -10.35], [3.071, 8.862, -10.369], [3.086, 3.545, -10.323], [1.498, 0.91, -10.297], [4.628, 9.804, -9.849], [6.078, 1.76, -9.783], [4.646, 4.416, -9.78], [1.532, 9.783, -9.763], [3.089, 7.083, -9.756], [0.021, 7.112, -9.738], [1.547, 4.417, -9.733], [3.081, 1.755, -9.719], [4.625, 9.762, -7.918], [4.63, 4.434, -7.88], [6.128, 1.778, -7.875], [1.539, 9.765, -7.878], [3.085, 7.101, -7.873], [0.01, 7.113, -7.864], [1.537, 4.435, -7.856], [3.07, 1.776, -7.839], [6.147, 0.001, -7.253], [3.086, 10.653, -7.251], [4.62, 8.002, -7.249], [1.523, 2.654, -7.235], [3.086, 5.323, -7.243], [0.003, 5.328, -7.235], [4.609, 2.663, -7.226], [1.549, 7.996, -7.236], [-0.001, 0.0, -5.352], [3.08, -0.004, -5.352], [1.532, 2.664, -5.341], [0.0, 5.333, -5.343], [4.613, 2.669, -5.336], [3.08, 5.329, -5.348], [1.542, 7.994, -5.345], [4.617, 7.997, -5.351], [4.617, 9.77, -4.721], [1.54, 9.771, -4.723], [6.15, 1.775, -4.718], [4.616, 4.442, -4.716], [3.074, 1.775, -4.722], [1.539, 4.44, -4.72], [6.155, 7.108, -4.721], [3.08, 7.106, -4.721], [4.615, 9.77, -2.831], [1.538, 9.77, -2.831], [6.153, 1.776, -2.831], [4.615, 4.441, -2.831], [3.077, 1.776, -2.831], [1.538, 4.441, -2.831], [6.153, 7.105, -2.831], [3.077, 7.105, -2.831], [3.077, 8.882, -2.204], [6.153, 8.882, -2.204], [4.615, 0.888, -2.204], [3.077, 3.553, -2.204], [1.538, 0.888, -2.204], [6.153, 3.553, -2.204], [4.615, 6.217, -2.204], [1.538, 6.217, -2.204], [3.077, 8.882, -0.317], [6.153, 8.882, -0.317], [4.615, 0.888, -0.317], [3.077, 3.553, -0.317], [1.538, 0.888, -0.317], [6.153, 3.553, -0.317], [4.615, 6.217, -0.317], [1.538, 6.217, -0.317], [0.0, 0.0, 0.314], [3.077, 0.0, 0.314], [1.538, 2.664, 0.314], [0.0, 5.329, 0.314], [4.615, 2.664, 0.314], [3.077, 5.329, 0.314], [1.538, 7.993, 0.314], [4.615, 7.993, 0.314], [0.0, 0.0, 2.206], [3.077, 0.0, 2.206], [1.538, 2.664, 2.206], [0.0, 5.329, 2.206], [4.615, 2.664, 2.206], [3.077, 5.329, 2.206], [1.538, 7.993, 2.206], [4.615, 7.993, 2.206], [3.077, 8.882, 2.831], [6.153, 8.882, 2.831], [4.615, 0.888, 2.831], [3.077, 3.553, 2.831], [1.538, 0.888, 2.831], [6.153, 3.553, 2.831], [4.615, 6.217, 2.831], [1.538, 6.217, 2.831], [3.076, 8.883, 4.726], [6.151, 8.882, 4.724], [4.612, 0.886, 4.727], [3.075, 3.55, 4.719], [1.537, 0.885, 4.721], [6.154, 3.546, 4.721], [4.614, 6.214, 4.714], [1.536, 6.216, 4.721], [4.615, 9.77, 5.359], [1.534, 9.771, 5.354], [6.154, 1.769, 5.354], [4.616, 4.438, 5.338], [3.072, 1.776, 5.351], [1.536, 4.439, 5.347], [6.147, 7.104, 5.344], [3.079, 7.105, 5.343], [4.617, 4.435, 7.219], [6.141, 7.103, 7.229], [3.081, 7.102, 7.228], [1.535, 4.442, 7.238], [3.068, 1.779, 7.246], [-0.0, 1.762, 7.251], [1.532, 9.767, 7.251], [4.614, 9.769, 7.264], [1.533, 7.974, 7.848], [3.09, 5.327, 7.855], [6.141, 5.331, 7.863], [4.617, 2.667, 7.859], [1.524, 2.67, 7.878], [3.073, 0.004, 7.872], [4.611, 7.99, 7.888], [-0.004, 10.649, 7.912], [1.534, 7.958, 9.719], [3.101, 5.328, 9.736], [6.131, 5.339, 9.759], [4.625, 2.665, 9.741], [1.51, 2.686, 9.789], [4.603, 7.992, 9.807], [3.062, 0.008, 9.781], [0.001, 10.634, 9.864], [1.546, 4.496, 10.328], [1.558, 9.701, 10.355], [3.066, 7.084, 10.412], [3.074, 1.817, 10.38], [-0.004, 7.109, 10.444], [6.126, 1.78, 10.463], [4.593, 4.423, 10.484], [4.584, 9.769, 10.504], [3.653, 0.514, 12.453], [2.1, 9.088, 12.527], [1.489, 5.261, 12.489], [3.703, 3.067, 12.451], [2.801, 7.0, 12.705], [1.932, 1.865, 12.714], [5.947, 1.739, 12.756], [0.401, 7.276, 12.724], [5.303, 5.074, 12.717], [4.364, 8.9, 12.705], [1.274, 10.713, 13.774], [1.101, 3.601, 13.826], [4.69, 6.934, 13.775], [5.197, 10.589, 13.893], [5.054, 3.365, 14.062], [3.037, 5.107, 14.32], [3.073, 1.76, 14.637], [2.074, 8.562, 14.72], [5.661, 8.645, 14.929], [5.867, 5.425, 15.171], [6.292, 1.804, 15.361], [1.697, 6.596, 15.429], [2.143, 10.602, 15.747], [2.039, 3.438, 15.778], [4.241, 3.527, 16.015], [3.896, 7.024, 15.85], [4.402, 10.671, 15.947], [0.402, 3.639, 17.22], [0.304, 7.05, 17.08], [0.542, 10.689, 17.266], [4.854, 5.362, 17.172], [4.977, 8.829, 17.064], [5.082, 1.752, 17.232], [2.529, 5.318, 17.232], [2.693, 8.972, 17.258], [2.776, 1.693, 17.26], [4.202, 3.538, 18.434], [4.135, 7.143, 18.386], [4.328, 10.603, 18.48], [2.003, 3.518, 18.668], [1.918, 7.19, 18.592], [2.089, 10.637, 18.771], [5.899, 5.358, 19.138], [6.116, 8.821, 19.055], [6.002, 1.765, 19.232], [2.883, 5.352, 19.876], [2.979, 8.878, 19.963], [2.895, 1.78, 19.934], [5.017, 3.53, 20.388], [5.068, 7.114, 20.356], [5.125, 10.626, 20.471], [1.086, 3.574, 20.58], [1.161, 7.112, 20.602], [1.202, 10.62, 20.741]]}}], "notes_on_the_results": {"notes": ["the search could add or remove atoms at the chemical potentials given, as if from a reservoir, and the interface energy includes what that gained; had the two crystals been their only source, with pure elements left over, the same cells would give 1.80 J/m², or less if those elements reacted in turn"]}, "run_times": ["structure search with the learned potential PET-MAD, 2 runs (115 to 226 atoms): 500 to 913 s each on 16 vCPUs (AMD EPYC, Intel Xeon).", "r²SCAN relaxation in our DFT code, 2 runs (115 to 226 atoms): 95 to 207 s each on 16 vCPUs (Intel Xeon).", "r²SCAN single point in our DFT code (115 atoms): 676 s on 16 vCPUs (Intel Xeon).", "r²SCAN single point in our DFT code (226 atoms): 281 s on 16 vCPUs (Intel Xeon)."]}